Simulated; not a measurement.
{"formula": "BeZnSi2P4", "space_group": "I-4", "property": "elastic stiffness", "method": {"name": "r²SCAN, from the stresses under strains of about 1% with the atoms relaxed, at 0 K", "program": "dft", "known_error": "In our tests of r²SCAN on semiconductors and insulators without moments, the bulk modulus was typically 6% from the measured one (167 crystals), and the shear modulus 4%, mostly too high (57)."}, "notes": ["The constants are the independent ones, in Voigt's notation, with x along a and y in the plane of a and b.", "The first three moduli are a polycrystal's, as Hill's means of Reuss's and Voigt's bounds, and they give the sound speeds and the Debye temperature. The hydrostatic bulk modulus is a single crystal's, in the limit of zero pressure. The minimum conductivity is Cahill's estimate of what vibrations alone would carry in the same solid fully disordered, at high temperature, and isn't the crystal's.", "An elastically stable crystal can still have unstable vibrations.", "The remaining notes are on the crystal's structure and ground state.", "The gap in r²SCAN is typically 20 to 30% too narrow, by our tests."], "values": {"bulk_modulus_GPa": 96.6, "shear_modulus_GPa": 67.3, "young_modulus_GPa": 164, "poisson_ratio": 0.22, "elastically_stable": true, "elastic_constants_GPa": {"C11": 161, "C12": 61.5, "C13": 65.5, "C33": 164, "C44": 84.3, "C66": 82.2, "C16": 0.8}, "density_g_per_cm3": 2.97, "hydrostatic_bulk_modulus_GPa": 96.6, "bulk_modulus_bounds_GPa": [96.6, 96.6], "shear_modulus_bounds_GPa": [65.0, 69.6], "universal_anisotropy_index": 0.36, "bulk_over_shear_modulus": 1.44, "young_moduli_along_x_y_z_GPa": [125, 125, 125], "linear_compressibilities_along_x_y_z_per_TPa": [3.54, 3.54, 3.28], "longitudinal_sound_speed_km_per_s": 7.92, "transverse_sound_speed_km_per_s": 4.76, "mean_sound_speed_km_per_s": 5.27, "debye_temperature_K": 601, "minimum_lattice_thermal_conductivity_W_per_m_K": 1.4}, "structure": {"cell": {"a": 5.242, "c": 10.356}, "sites": [["Be", "2a", 0, 0, 0], ["Zn", "2c", 0, 0.5, 0.25], ["Si", "2b", 0, 0, 0.5], ["Si", "2d", 0, 0.5, 0.75], ["P", "8g", 0.2372, 0.2519, 0.8803]], "relaxed_in": "r²SCAN", "starting_structure": "a calculated one from the Open Quantum Materials Database"}, "ground_state": {"method": "r²SCAN", "program": "dft", "energy_above_hull_meV_per_atom": 10, "magnetic_order": "none"}, "run_times": {"this_property": ["r²SCAN relaxation in a fixed cell for the elastic constants, 4 runs (8 atoms, 128 k-points): from 7 s to 11 s (both of those: 4 steps) on 16 vCPUs (AMD EPYC), summing to 37 s."]}}